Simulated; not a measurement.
{"formula": "LuSnSbO6", "space_group": "P312", "property": "Bader charges", "method": {"name": "r²SCAN, with Bader's analysis of the density", "program": "our DFT code", "known_error": "In our tests on over 100 crystals, our DFT code's and VASP's mean charges of an element differed by 0.01 e in the median, and by about 0.3 e at most, in perchlorates, where our DFT code's match a calculation with all the electrons."}, "notes": ["A Bader charge is not an oxidation state: in a salt it's usually smaller, and in an alloy it also counts how the atoms share the space.", "Our own script averages the atoms' charges, and gives any maximum of the density on a bond between two like atoms of a non-metal or metalloid to those atoms.", "The values leave out spin–orbit coupling.", "The remaining notes are on the crystal's structure and ground state.", "The gap in r²SCAN is typically 20 to 30% too narrow, by our tests."], "values": {"mean_charges_e": {"Lu": 2.32, "Sn": 2.57, "Sb": 3.06, "O": -1.32}, "mean_basin_volumes_Å3": {"Lu": 12.4, "Sn": 9.8, "Sb": 8.9, "O": 13.9}}, "structure": {"cell": {"a": 5.273, "c": 4.751}, "sites": [["Lu", "1a", 0, 0, 0], ["Sn", "1d", "1/3", "2/3", 0.5], ["Sb", "1f", "2/3", "1/3", 0.5], ["O", "6l", 0.3575, 0.0105, 0.2706]], "relaxed_in": "r²SCAN", "starting_structure": "a calculated one, made by putting other elements into a structure from the Materials Project or the Crystallography Open Database and relaxing it with the learned potential PET-OMat"}, "ground_state": {"method": "r²SCAN", "program": "our DFT code", "energy_above_hull_meV_per_atom": 31, "magnetic_order": "none"}, "run_times": {"this_property": ["Our DFT code, r²SCAN single point with Bader charges (9 atoms, 392 k-points): 28 s on 4 vCPUs (Intel Xeon)."]}}